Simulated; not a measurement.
{"formula": "Fe5B6", "space_group": "Cmmm", "property": "surface energy and work function", "of": {"face": "(0 0 1)", "termination": "half a plane of Fe2B4, with Fe3B2 at 1.45 Å beneath it as cut"}, "method": {"name": "r²SCAN on a slab", "program": "dft", "known_error": "In our r²SCAN tests on four faces of Fe and Ni, work functions were 0.25 to 1.0 eV too low, and Fe's mean surface energy matched measurement; other magnets' are untested."}, "notes": ["The slab was started in the crystal's magnetic order, and no other was tried at the face.", "The surface stress is rough: in our test on one face of a metal, it went from 0.8 to 1.9 N/m with the mesh and the thickness.", "The moments are sizes, for each element's outermost atoms, however deep those lie. Each is within a sphere whose radius is about 0.4 of its atom's shortest bond, so a change in that bond at the face changes the value by that alone.", "The cut leaves half of one plane on each side, and a face that ends in a whole plane can have very different values.", "The cut breaks 60.4 Fe–B (2.11 to 2.33 Å), 36.9 Fe–Fe (2.62 to 2.90 Å) and 3.4 B–B (1.71 Å) bonds per nm², for the two new faces together.", "The slab is bare and stoichiometric. A learned potential (PET-OMat) chose its cut and starting positions, from which r²SCAN relaxed it. A reconstruction may have been missed, and no other thickness was tried.", "The remaining notes are on the crystal's structure and ground state.", "r²SCAN puts the magnetic metals Cr, Fe and Co too low in energy beside many of their compounds, so one that has been made can seem unstable, most of all where that element is among its competing phases.", "r²SCAN can give a metal moments that are too large, or that the real one lacks, and can choose the wrong order."], "caution": "Some of these results are doubtful; see the notes after them.", "structure": {"cell": {"a": 2.931, "b": 20.336, "c": 2.904}, "sites": [["Fe", "2a", 0, 0, 0], ["Fe", "4i", 0, 0.3828, 0], ["Fe", "4j", 0, 0.1964, 0.5], ["B", "4i", 0, 0.275, 0], ["B", "4j", 0, 0.0898, 0.5], ["B", "4j", 0, 0.4579, 0.5]], "relaxed_in": "r²SCAN", "starting_structure": "a calculated one from the Alexandria database", "slab": {"atoms": 88, "thickness_A": 11.6, "surface_cell": {"a": 5.86, "b": 10.27, "gamma": 81.8}}}, "values": {"surface_energy_J_per_m2": 2.52, "work_function_eV": 4.77, "tensile_surface_stress_averaged_over_directions_N_per_m": 1.7, "outer_atoms_move_out_from_slab_middle_A": {"Fe": -0.17, "B": {"least": -0.19, "greatest": 0.45}}, "moment_within_spheres_of_topmost_atoms_μB": {"Fe": 2.38}, "their_moment_within_spheres_in_the_crystal_μB": {"Fe": 1.81}}, "ground_state": {"method": "r²SCAN", "program": "dft", "energy_above_hull_meV_per_atom": 54, "magnetic_order": "ferromagnetic"}, "notes_on_the_results": {"notes": ["Relaxing doubles the face's cell.", "It moves B atoms by up to 1.4 Å, so the values are of a face that has rearranged, and may no longer end as it was cut.", "Another cut of this face gives 2.75 J/m², as the mean of its two sides."]}, "run_times": {"this_property": ["The learned potential PET-OMat, first guess at the structure, which DFT may not use (11 atoms): 16 s on 4 vCPUs (AMD EPYC).", "The learned potential PET-OMat, screening and relaxations of candidate slabs, 4 runs: from 49 s (at most 157 atoms, 1 face) to 3.2 min (at most 96 atoms, 14 faces) on 16 vCPUs, summing to 6.2 min.", "r²SCAN relaxation in a fixed cell (66 atoms, 36 k-points, spin-polarised, cell with vacuum, 6 steps): 3.0 min on 16 vCPUs (Intel Xeon).", "r²SCAN single point (66 atoms, 84 k-points, spin-polarised, cell with vacuum): 8 s on one H100 GPU.", "r²SCAN single point (11 atoms, 2,772 k-points, spin-polarised): 58 s on 16 vCPUs (AMD EPYC).", "r²SCAN relaxation in a fixed cell, 4 runs (spin-polarised, cell with vacuum): from 84 s (44 atoms, 91 k-points, 7 steps) to 5.1 min (88 atoms, 28 k-points, 6 steps) on 16 vCPUs (AMD EPYC), summing to 9.7 min.", "r²SCAN single point, 8 runs (spin-polarised): from 35 s (11 atoms, 2,622 k-points) to 4.8 min (88 atoms, 60 k-points, cell with vacuum) on 16 vCPUs (AMD EPYC), summing to 14 min.", "Together these used 9.0 vCPU-hours and 8 s of an H100.", "These runs were for 5 cuts of its faces together."]}}